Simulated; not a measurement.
{"formula": "MgNiIrSn", "space_group": "F-43m", "property": "relaxed structure and formation energy", "method": {"name": "r²SCAN", "program": "our DFT code", "known_error": "On alloys and other crystals with few anions or none in our tests, it missed measured formation enthalpies by 0.05 eV per atom and volumes by 1.5% on average. Its competing phases and elements may have used any of our builds. Put on one zero, their energies agreed within 0.13 meV per atom in nine of ten, but about one magnetic run in fifty ended in another state."}, "notes": ["A learned potential took the relaxation's first steps, and DFT finished it. No distortion of lower symmetry was looked for, except any that an order of spins or orbitals brings, so the crystal may be unstable against one.", "The values with spin–orbit coupling rest on a further run, with no atom moved. All the others leave it out. In our tests on six compounds, our DFT code and VASP differed by 0.01 eV per atom on average in the coupling's effect on the formation energy.", "The hull is built from a list of measured and predicted phases of these elements, in the same method. Most of those were relaxed by a learned potential and then loosely by DFT, which in a few left the potential's cell as it was.", "In our tests the cohesive energies of 22 transition metals missed by 0.4 eV per atom on average, and a compound carries its elements' errors in proportion.", "The states at the Fermi level are averaged over about 0.1 eV.", "Our list of phases has no other structure of this formula, so none was compared.", "r²SCAN puts grey tin, the reference for Sn, about 0.1 eV per atom too far below white tin, the metal (against the real difference in Mehl et al., arXiv:2010.07168). So a metal's formation energy can be about 0.1 eV too high for each Sn atom, as our fit to measured intermetallics also finds, with a wide scatter. That changes its energy above the hull only where elemental Sn is a competing phase."], "caution": "Some of these results are doubtful; see the notes after them.", "structure": {"cell": {"a": 6.241}, "sites": [["Mg", "4a", 0, 0, 0], ["Ni", "4c", 0.25, 0.25, 0.25], ["Ir", "4d", 0.75, 0.75, 0.75], ["Sn", "4b", 0.5, 0.5, 0.5]], "relaxed_in": "r²SCAN", "before_relaxation": {"source": "a calculated one from the Alexandria database", "space_group": "F-43m", "cell": {"a": 6.303}, "sites": [["Mg", "4a", 0, 0, 0], ["Ni", "4c", 0.25, 0.25, 0.25], ["Ir", "4d", 0.75, 0.75, 0.75], ["Sn", "4b", 0.5, 0.5, 0.5]]}}, "values": {"formation_energy_eV_per_atom": -0.282, "energy_above_hull_meV_per_atom": 63, "cohesive_energy_eV_per_atom": 4.47, "band_gap_eV": 0.0, "states_at_fermi_level_per_eV_per_atom": 0.58, "unenhanced_sommerfeld_coefficient_mJ_per_K2_per_mol_of_atoms": 1.37, "density_g_per_cm3": 10.76, "volume_Å3_per_atom": 15.19, "magnetic_order": "none", "kind_of_order_is_decided_in_this_method": false, "list_of_orders": [{"order": "parallel spins (0.5 μB on Ni and 0.2 μB on Ir)", "energy_meV_per_magnetic_atom": -2.6}, {"order": "no moments", "energy_meV_per_magnetic_atom": 0}], "formation_energy_with_spin_orbit_eV_per_atom": -0.266, "band_gap_with_spin_orbit_eV": 0.0, "states_at_fermi_level_with_spin_orbit_per_eV_per_atom": 0.59, "dimensions_of_bonding": 3, "is_polar": false, "nearest_neighbours_Å": {"Mg–Ir": 2.7, "Mg–Ni": 2.7, "Ni–Sn": 2.7}, "neighbours": {"Mg": "4 Ni at 2.70 Å, 4 Ir at 2.70 Å and 6 Sn at 3.12 Å", "Ni": "4 Mg at 2.70 Å, 4 Sn at 2.70 Å and 6 Ir at 3.12 Å", "Ir": "4 Mg at 2.70 Å, 4 Sn at 2.70 Å and 6 Ni at 3.12 Å", "Sn": "4 Ni at 2.70 Å, 4 Ir at 2.70 Å and 6 Mg at 3.12 Å"}, "lowest_mixture_of_other_formulas": [{"formula": "Mg2Ir3Sn", "space_group": "P-3m1", "share_of_atoms": 0.375, "formation_energy_eV_per_atom": -0.427, "structure_is_by_analogy": true}, {"formula": "Ni3Sn2", "space_group": "Pnma", "share_of_atoms": 0.347, "formation_energy_eV_per_atom": -0.215, "structure_is_from": "the Materials Project"}, {"formula": "Mg2IrSn", "space_group": "P6_3/mmc", "share_of_atoms": 0.194, "formation_energy_eV_per_atom": -0.452, "structure_is_from": "OQMD"}, {"formula": "Mg2Ni3Ir", "space_group": "P6_3/mmc", "share_of_atoms": 0.083, "formation_energy_eV_per_atom": -0.262, "structure_is_by_analogy": true}], "energy_above_that_mixture_meV_per_atom": 63}, "notes_on_the_results": {"notes": ["The formation energy is relative to hcp Mg, ferromagnetic fcc Ni, fcc Ir and grey Sn.", "The magnetic order is undecided, since the lowest states are too close to rank with confidence. One of them has a net moment of 0.4 μB per formula unit, and the values are for another.", "This is the lowest state found from five collinear starts. The list's distances and energies, per Ni, are from rougher runs with fewer k-points, on the structure relaxed from parallel spins. With the two compared states relaxed and with the full k-points, this state lies 0.3 meV per Ni below parallel spins."]}, "run_times": {"relaxation_and_ground_state": ["The learned potential PET-OMat, first guess at the structure, which DFT may not use (4 atoms): 9 s on 4 vCPUs (AMD EPYC).", "Our DFT code, r²SCAN single point, 7 runs: from 3 s (4 atoms, 8×8×8 k-mesh, light settings) to 61 s (8 atoms, 256 k-points, spin-polarised, light settings) on 4 vCPUs, summing to 2.2 min.", "Our DFT code, r²SCAN relaxation, 2 runs (4 atoms): 12 s (9×9×9 k-mesh, 5 steps) and 17 s (15×15×15 k-mesh, 4 steps) on 4 vCPUs (Intel Xeon).", "Our DFT code, r²SCAN relaxation, 2 runs (4 atoms, 15×15×15 k-mesh, spin-polarised, 4 steps): 8 to 25 s each on 16 vCPUs.", "Our DFT code, r²SCAN single point with band energies (4 atoms, 9×9×9 k-mesh, bands at 132 k-points): 13 s on 4 vCPUs (Intel Xeon).", "Our DFT code, r²SCAN single point with density of states (4 atoms, 13×13×13 k-mesh): 12 s on 4 vCPUs (Intel Xeon).", "Our DFT code, r²SCAN+SOC single point with density of states (4 atoms, 13×13×13 k-mesh): 13 s on 16 vCPUs (Intel Xeon).", "Together these used 25 vCPU-minutes."]}}